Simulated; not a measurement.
{"series": "Wet etching of GeH(GeH₃)(SiH₃)–GeH₃, with 3 further water molecules", "what_changes": "the etchant", "about": "These values are gathered from the members' own records, and the series may have further members that aren't given here. A pair of members is compared in the methods that have both. The methods disagree on it if two put it in opposite orders, each by more than any stated margin, and it's otherwise too close to tell if one is within that margin. Signs are counted likewise. A percentage is null where the mean size is within the margin. Agreement between methods doesn't show that they're right.", "quantities": [{"quantity": "the free-energy barrier at 25 °C, in kJ/mol, as the largest rise from the separate reactants, their complex or an intermediate", "methods_and_checks": ["Each cluster is a free molecule, whose name gives the bond that breaks after a dash, or as atoms 1 and 2 of its SMILES, and one step's rate isn't a film's etch rate. The functionals' values are def2-TZVPD single points by PySCF 2.15.1, in SMD water unless another continuum is named, on B3LYP-D4's structures, which a learned potential proposed, and with B3LYP-D4's vibrations. Any CCSD(T) is Psi4 1.11's DLPNO, with MP2's correction to the basis limit and ωB97M-V's solvation. The separate reactants are the cluster alone, and the etchant with its waters, each at 1 mol/L but for water, which is pure. Every method's barrier is along the path whose top is the lowest found by ωB97M-V, though it may start from a minimum beside that path, and every method's highest free energy is on that same path, which needn't be the lowest by the other methods. These calculations missed their check against measurements. ωB97M-V's barriers are 13 kJ/mol (17%) off on average for molecules in water, and order 49 of 53 clearly different pairs rightly, but its differences are about as far off as the measured ones are large. Against films' etch rates it's 27 kJ/mol (30%) off for Si, Ge and their compounds, and 44 (54%) too low for metals' oxides. It orders only 24 of 35 clear pairs of films rightly, and wrongly makes nitride faster than silica in dilute HF, and Ge slower than Si in H₂O₂.", {"for": ["OH⁻"], "about": "Water's own path also runs in such a bath, so a barrier above water's doesn't mean that this etchant slows the step."}, {"for": ["H₂O₂, as an oxidant", "HO₂⁻, as an oxidant", "peracetic acid, as an oxidant"], "about": "In our oxidations by peroxides, ωB97M-V is on average 14 kJ/mol (about 12% of the barrier) above CCSD(T) at 100 highest saddles whose O–O is over 1.7 Å, by up to 49, but on average level with it at 292 shorter ones. So a barrier with a long O–O is probably too high, and its choice between two mechanisms with unlike O–O lengths is unreliable."}, {"for": ["H₂O₂, as an oxidant", "HO₂⁻, as an oxidant", "peracetic acid, as an oxidant"], "about": "The products' complex is the lowest oxidised form that was found, which may lie further steps beyond the last saddle."}], "members": [{"member": "water", "note": "Direct. Its record lists a doubt.", "ωB97M-V": 174.7, "PBE0-D3(BJ)": 180.3, "r²SCAN-D4": 179.2, "LC-ωPBE-D3(BJ)": 188.7, "ωB97M-V in C-PCM": 195.8}, {"member": "OH⁻", "note": "Direct.", "ωB97M-V": 115.7, "PBE0-D3(BJ)": 112.8, "r²SCAN-D4": 99.9, "LC-ωPBE-D3(BJ)": 125.1, "ωB97M-V in C-PCM": 107.1}, {"member": "HF", "note": "Direct.", "ωB97M-V": 165.1, "PBE0-D3(BJ)": 170.7, "r²SCAN-D4": 162.1, "LC-ωPBE-D3(BJ)": 177.5, "ωB97M-V in C-PCM": 177.8}, {"member": "F⁻", "note": "Direct.", "ωB97M-V": 163.4, "PBE0-D3(BJ)": 169.7, "r²SCAN-D4": 153.7, "LC-ωPBE-D3(BJ)": 178.3, "ωB97M-V in C-PCM": 159.7}, {"member": "HF₂⁻", "note": "Direct.", "ωB97M-V": 158.4, "PBE0-D3(BJ)": 168.6, "r²SCAN-D4": 156.3, "LC-ωPBE-D3(BJ)": 176.5, "ωB97M-V in C-PCM": 162.6}, {"member": "H₂O₂, as an oxidant", "note": "Oxidation in one step. Its record lists a doubt.", "ωB97M-V": 172.8, "PBE0-D3(BJ)": 165.2, "LC-ωPBE-D3(BJ)": 197.5, "ωB97M-V in C-PCM": 175.6}, {"member": "HO₂⁻, as an oxidant", "note": "Oxidation in one step.", "ωB97M-V": 135.7, "PBE0-D3(BJ)": 122.9, "r²SCAN-D4": 90.5, "LC-ωPBE-D3(BJ)": 167.5, "ωB97M-V in C-PCM": 129.6}, {"member": "peracetic acid, as an oxidant", "note": "Oxidation in one step. Its record lists a doubt.", "ωB97M-V": 150.9, "PBE0-D3(BJ)": 129.8, "r²SCAN-D4": 92.1, "LC-ωPBE-D3(BJ)": 176.5, "ωB97M-V in C-PCM": 164.5}]}, {"quantity": "the path's highest free energy above the separate reactants at 25 °C, in kJ/mol", "methods_and_checks": ["Each cluster is a free molecule, whose name gives the bond that breaks after a dash, or as atoms 1 and 2 of its SMILES, and one step's rate isn't a film's etch rate. The functionals' values are def2-TZVPD single points by PySCF 2.15.1, in SMD water unless another continuum is named, on B3LYP-D4's structures, which a learned potential proposed, and with B3LYP-D4's vibrations. Any CCSD(T) is Psi4 1.11's DLPNO, with MP2's correction to the basis limit and ωB97M-V's solvation. The separate reactants are the cluster alone, and the etchant with its waters, each at 1 mol/L but for water, which is pure. Every method's barrier is along the path whose top is the lowest found by ωB97M-V, though it may start from a minimum beside that path, and every method's highest free energy is on that same path, which needn't be the lowest by the other methods. These calculations missed their check against measurements. ωB97M-V's barriers are 13 kJ/mol (17%) off on average for molecules in water, and order 49 of 53 clearly different pairs rightly, but its differences are about as far off as the measured ones are large. Against films' etch rates it's 27 kJ/mol (30%) off for Si, Ge and their compounds, and 44 (54%) too low for metals' oxides. It orders only 24 of 35 clear pairs of films rightly, and wrongly makes nitride faster than silica in dilute HF, and Ge slower than Si in H₂O₂.", {"for": ["OH⁻"], "about": "Water's own path also runs in such a bath, so a barrier above water's doesn't mean that this etchant slows the step."}, {"for": ["H₂O₂, as an oxidant", "HO₂⁻, as an oxidant", "peracetic acid, as an oxidant"], "about": "In our oxidations by peroxides, ωB97M-V is on average 14 kJ/mol (about 12% of the barrier) above CCSD(T) at 100 highest saddles whose O–O is over 1.7 Å, by up to 49, but on average level with it at 292 shorter ones. So a barrier with a long O–O is probably too high, and its choice between two mechanisms with unlike O–O lengths is unreliable."}, {"for": ["H₂O₂, as an oxidant", "HO₂⁻, as an oxidant", "peracetic acid, as an oxidant"], "about": "The products' complex is the lowest oxidised form that was found, which may lie further steps beyond the last saddle."}], "members": [{"member": "water", "ωB97M-V": 174.7, "PBE0-D3(BJ)": 180.3, "r²SCAN-D4": 179.2, "LC-ωPBE-D3(BJ)": 188.7, "ωB97M-V in C-PCM": 195.8}, {"member": "OH⁻", "ωB97M-V": 115.7, "PBE0-D3(BJ)": 112.8, "r²SCAN-D4": 99.9, "LC-ωPBE-D3(BJ)": 125.1, "ωB97M-V in C-PCM": 107.1}, {"member": "HF", "ωB97M-V": 165.1, "PBE0-D3(BJ)": 170.7, "r²SCAN-D4": 162.1, "LC-ωPBE-D3(BJ)": 177.5, "ωB97M-V in C-PCM": 177.8}, {"member": "F⁻", "ωB97M-V": 163.4, "PBE0-D3(BJ)": 169.7, "r²SCAN-D4": 153.7, "LC-ωPBE-D3(BJ)": 178.3, "ωB97M-V in C-PCM": 159.7}, {"member": "HF₂⁻", "ωB97M-V": 158.4, "PBE0-D3(BJ)": 168.6, "r²SCAN-D4": 156.3, "LC-ωPBE-D3(BJ)": 176.5, "ωB97M-V in C-PCM": 162.6}, {"member": "H₂O₂, as an oxidant", "ωB97M-V": 172.8, "PBE0-D3(BJ)": 165.2, "LC-ωPBE-D3(BJ)": 197.5, "ωB97M-V in C-PCM": 175.6}, {"member": "HO₂⁻, as an oxidant", "ωB97M-V": 135.7, "PBE0-D3(BJ)": 122.9, "r²SCAN-D4": 90.5, "LC-ωPBE-D3(BJ)": 167.5, "ωB97M-V in C-PCM": 129.6}, {"member": "peracetic acid, as an oxidant", "ωB97M-V": 150.9, "PBE0-D3(BJ)": 129.8, "r²SCAN-D4": 92.1, "LC-ωPBE-D3(BJ)": 176.5, "ωB97M-V in C-PCM": 164.5}]}, {"quantity": "the free energy of the whole reaction with the neutral reagent, between separate molecules with no explicit water at 25 °C, in kJ/mol", "methods_and_checks": ["Each cluster is a free molecule, whose name gives the bond that breaks after a dash, or as atoms 1 and 2 of its SMILES, and one step's rate isn't a film's etch rate. The functionals' values are def2-TZVPD single points by PySCF 2.15.1, in SMD water unless another continuum is named, on B3LYP-D4's structures, which a learned potential proposed, and with B3LYP-D4's vibrations. Any CCSD(T) is Psi4 1.11's DLPNO, with MP2's correction to the basis limit and ωB97M-V's solvation. The separate reactants are the cluster alone, and the etchant with its waters, each at 1 mol/L but for water, which is pure.", "Against eight measured equilibria, ωB97M-V's net reactions are 28 kJ/mol (109%) too favourable for the four in which HF replaces a borate's OH, and 6 (47%) off on average for the rest.", {"for": ["HF"], "about": "Against the NBS tables (Wagman et al., J. Phys. Chem. Ref. Data 11, Suppl. 2, 1982), ωB97M-V in SMD hydrates a lone HF 14 kJ/mol (43%) too weakly, and a water 4 kJ/mol (16%) too strongly, which by itself makes the side with HF too high."}], "members": [{"member": "water", "ωB97M-V": 17.9, "PBE0-D3(BJ)": 29.8, "r²SCAN-D4": 18.9, "LC-ωPBE-D3(BJ)": 23.6, "CCSD(T)": 25.6, "ωB97M-V in C-PCM": 18.3}, {"member": "HF", "ωB97M-V": -14.7, "PBE0-D3(BJ)": 0.7, "r²SCAN-D4": -12.9, "LC-ωPBE-D3(BJ)": -7.9, "CCSD(T)": -2.2, "ωB97M-V in C-PCM": -11.3}, {"member": "H₂O₂, as an oxidant", "ωB97M-V": -332.7, "PBE0-D3(BJ)": -316.5, "r²SCAN-D4": -326.0, "LC-ωPBE-D3(BJ)": -330.4, "CCSD(T)": -337.8, "ωB97M-V in C-PCM": -326.5}, {"member": "peracetic acid, as an oxidant", "ωB97M-V": -336.0, "PBE0-D3(BJ)": -317.5, "r²SCAN-D4": -319.9, "LC-ωPBE-D3(BJ)": -334.8, "CCSD(T)": -338.4, "ωB97M-V in C-PCM": -327.9}], "agreement": {"margin": 4.0, "all methods": {"on_each_member's_sign": {"agree": 3, "disagree": 0, "too_close_to_tell": 1}, "on_each_pair's_order": {"agree": 5, "disagree": 1}}, "PBE0-D3(BJ) against ωB97M-V": {"on_each_member's_sign": {"agree": 3, "disagree": 0, "too_close_to_tell": 1}, "on_each_pair's_order": {"agree": 5, "disagree": 0, "too_close_to_tell": 1}, "mean_difference": 15.5, "mean_absolute_difference_as_percent_of_the_mean_size": 8.8, "mean_absolute_difference_in_changes_between_members_as_percent_of_their_mean_size": 1.5}, "r²SCAN-D4 against ωB97M-V": {"on_each_member's_sign": {"agree": 4, "disagree": 0}, "on_each_pair's_order": {"agree": 5, "disagree": 0, "too_close_to_tell": 1}, "mean_difference": 6.4, "mean_absolute_difference_as_percent_of_the_mean_size": 3.7, "mean_absolute_difference_in_changes_between_members_as_percent_of_their_mean_size": 3.6}, "LC-ωPBE-D3(BJ) against ωB97M-V": {"on_each_member's_sign": {"agree": 4, "disagree": 0}, "on_each_pair's_order": {"agree": 5, "disagree": 0, "too_close_to_tell": 1}, "mean_difference": 4.0, "mean_absolute_difference_as_percent_of_the_mean_size": 2.3, "mean_absolute_difference_in_changes_between_members_as_percent_of_their_mean_size": 1.5}, "CCSD(T) against ωB97M-V": {"on_each_member's_sign": {"agree": 3, "disagree": 0, "too_close_to_tell": 1}, "on_each_pair's_order": {"agree": 5, "disagree": 0, "too_close_to_tell": 1}, "mean_difference": 3.18, "mean_absolute_difference_as_percent_of_the_mean_size": 3.9, "mean_absolute_difference_in_changes_between_members_as_percent_of_their_mean_size": 4.6}, "ωB97M-V in C-PCM against ωB97M-V": {"on_each_member's_sign": {"agree": 4, "disagree": 0}, "on_each_pair's_order": {"agree": 5, "disagree": 0, "too_close_to_tell": 1}, "mean_difference": 4.53, "mean_absolute_difference_as_percent_of_the_mean_size": 2.6, "mean_absolute_difference_in_changes_between_members_as_percent_of_their_mean_size": 1.9}}}]}